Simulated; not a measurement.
{"formula": "Sr4BiI5", "space_group": "C2/m", "property": "refractive index and optical absorption", "method": {"name": "r²SCAN with spin–orbit coupling, by independent particles, with the shift that would give HSE06's gap without the coupling, and without excitons, local fields or phonons", "program": "dft", "known_error": "In our tests it missed 15 measured gaps of compounds of Tl, Pb or Bi by 0.4 eV on average, mostly too low, and eight refractive indices were 4% too high."}, "notes": ["Each transition is smeared by 0.1 eV, which limits how well an onset is placed.", "The remaining notes are on the crystal's structure and ground state.", "Without spin–orbit coupling, the gap in r²SCAN+rVV10 of a compound of Pb, Bi or Po can be far wider than the real one, as it is in PbTe and Bi₂Te₃.", "With spin–orbit coupling a gap in r²SCAN+rVV10 is usually too narrow, so it needn't be nearer the real one than the gap without."], "caution": "Some of these results are doubtful; see the notes after them.", "structure": {"cell": {"a": 20.584, "b": 4.78, "c": 9.294, "beta": 106.03}, "sites": [["Sr", "4i", 0.1651, 0, 0.1063], ["Sr", "4i", 0.4955, 0, 0.7559], ["Bi", "2a", 0, 0, 0], ["I", "2c", 0, 0, 0.5], ["I", "4i", 0.3322, 0, 0.1509], ["I", "4i", 0.3278, 0, 0.6485]], "relaxed_in": "r²SCAN+rVV10", "starting_structure": "a calculated one from the Open Quantum Materials Database"}, "values": {"refractive_index_at_long_wavelengths": 2.12, "electronic_permittivity": 4.49, "refractive_index_at_589_nm": 2.3, "refractive_index_at_589_nm_by_polarisation": {"along b": 2.29, "at 37° from c": 2.29, "at 21° from a": 2.33}, "birefringence_at_long_wavelengths": 0.047, "birefringence_at_589_nm": 0.044, "abbe_number": null, "onset_of_direct_absorption_at_1_per_μm_eV": 1.76, "onset_above_band_gap_eV": 0.06, "onset_of_direct_absorption_at_10_per_μm_eV": 2.87, "direct_absorption_at_589_nm_per_μm": 1.8, "efficiency_of_an_ideal_solar_cell_0.5_μm_thick_by_direct_absorption_percent": 24.7}, "ground_state": {"method": "r²SCAN+rVV10", "program": "dft", "energy_above_hull_meV_per_atom": 7, "magnetic_order": "none"}, "notes_on_the_results": {"notes": ["Every transition is moved up by 0.31 eV, which without the coupling would make the least direct gap 2.02 eV, as in HSE06. The coupling narrows r²SCAN's least direct gap by 0.27 eV, to 1.44 eV, which the shift makes 1.75 eV. It narrows r²SCAN's band gap by 0.29 eV, and the same change turns the 1.98 eV in HSE06 into 1.70 eV.", "The absorption at 589 nm is rough: near that height above the edge, a sum on this k-mesh without the coupling is up to 20% off the converged absorption. The absorption that is given below without the coupling is the converged one.", "Some polarisation reaches 1 per μm at 1.75 eV, and at 2.38 eV all of them do, a spread of 0.63 eV. The first polarisation lies along b and the last at 28° from a, 90° apart.", "Up to 9 eV, the mean ε₂, smoothed by 0.1 eV, has peaks of 2.5 at 3.2 eV and 5.3 at 7.5 eV.", "Light of 589 nm lies above the direct gap, so the index there is the real part of a complex one, which we haven't tested and which can change fast with the wavelength. The mean index rises by 0.1214 from 656 to 486 nm, for an Abbe number of 10.7, which doesn't count, since the crystal absorbs at or near those wavelengths.", "Sunlight (AM1.5G) offers 22.5 mA/cm² above the band gap of 1.70 eV, of which a film 500 nm thick on a mirror, with no reflection at its front, absorbs 19.2 by direct transitions. With only the radiative loss of a perfect absorber with that gap, a film's efficiency would be 24.7%.", "Without the coupling, by the same functional and shift, absorption would reach 1 per μm at 2.03 eV, which is 0.05 eV above its band gap of 1.98 eV; the spread between polarisations would be 0.68 eV; at 589 nm the absorption would be 2.5 per μm and the index 2.32; a film's efficiency would be 20.1%."]}, "run_times": {"this_property": ["r²SCAN single point, 2 runs (10 atoms): 7 s (24 k-points) and 32 s (96 k-points) on 4 vCPUs.", "r²SCAN single point with band energies (10 atoms, 24 k-points, bands at 74 k-points): 14 s on 16 vCPUs (Intel Xeon).", "r²SCAN single point with band energies (10 atoms, 24 k-points, bands at 37 k-points): 30 s on 4 vCPUs (Intel Xeon).", "HSE06 single point with band energies (10 atoms, 30 k-points, bands at 4 k-points): 21 s on 16 vCPUs (Intel Xeon 6975P-C).", "r²SCAN+SOC single point with band energies (10 atoms, 24 k-points, with a search for the band edges over many further k-points): 21 s on 16 vCPUs (Intel Xeon).", "r²SCAN+SOC single point with independent-particle optics (10 atoms, 80 k-points, 640-point k-mesh for the optics, 326 bands): 10 min on 16 vCPUs (Intel Xeon).", "r²SCAN single point with independent-particle optics (10 atoms, 80 k-points, 640-point k-mesh for the optics, 163 bands): 92 s on 16 vCPUs (Intel Xeon).", "r²SCAN single point with independent-particle optics (10 atoms, 36 k-points, 163 bands, k·p interpolation between the k-points): 89 s on 4 vCPUs (Intel Xeon).", "Together these used 3.5 vCPU-hours."]}}